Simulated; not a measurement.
{"formula": "CoBrF2", "space_group": "C2/m", "property": "relaxed structure and formation energy", "method": {"name": "r²SCAN+U+rVV10 (U = 2.3 eV on Co)", "program": "dft", "known_error": "On oxides and halides with a U in our tests, it missed measured formation enthalpies by 0.03 eV per atom and volumes by 2% on average; but in 131 F-rich crystals, r²SCAN+rVV10, mostly without a U, made every volume smaller than the measured one, by 6% on average. Its competing phases and elements may have used any of our builds. Put on one zero, their energies agreed within 0.13 meV per atom in nine of ten, but about one magnetic run in fifty ended in another state."}, "notes": ["A learned potential took the relaxation's first steps, and DFT finished it. No distortion of lower symmetry was looked for, except any that an order of spins or orbitals brings, so the crystal may be unstable against one.", "The hull is built from a list of measured and predicted phases of these elements, in the same method. Most of those were relaxed by a learned potential and then loosely by DFT, which in a few left the potential's cell as it was.", "The energies of the metals with a U, and of O₂, F₂ and Cl₂, each have a shift that is fitted to measured formation enthalpies.", "In our tests on fluorides of Cr and Co, the method favoured the metal's higher valence by about 0.2 eV per metal atom, which bears on the energy above the hull.", "The states at the Fermi level are averaged over about 0.1 eV.", "The formation energy is relative to Co's fitted energy, solid Br₂ and F₂'s fitted energy.", "Our list of phases has no other structure of this formula, so none was compared.", "r²SCAN+U+rVV10 can choose the wrong magnetic order, or give one to a crystal that really has none.", "With a U, an order of the d orbitals can distort a crystal far more than it really does."], "caution": "Some of these results are doubtful; see the notes after them.", "structure": {"cell": {"a": 5.567, "b": 2.992, "c": 7.806, "beta": 91.03}, "sites": [["Co", "2a", 0, 0, 0], ["Br", "2c", 0, 0, 0.5], ["F", "4i", 0.3257, 0, 0.8756]], "relaxed_in": "r²SCAN+U+rVV10 (U = 2.3 eV on Co)", "before_relaxation": {"source": "a calculated one from the Alexandria database", "space_group": "R-3m", "cell": {"a": 3.127, "c": 28.053}, "sites": [["Co", "3a", 0, 0, 0], ["Br", "3b", 0, 0, 0.5], ["F", "6c", 0, 0, 0.3687]]}}, "values": {"formation_energy_eV_per_atom": -1.565, "energy_above_hull_meV_per_atom": 191, "band_gap_eV": 0.0, "states_at_fermi_level_per_eV_per_atom": 0.19, "unenhanced_sommerfeld_coefficient_mJ_per_K2_per_mol_of_atoms": 0.46, "density_g_per_cm3": 4.52, "volume_Å3_per_atom": 16.25, "magnetic_order": "ferromagnetic", "kind_of_order_is_decided_in_this_method": false, "net_moment_μB_per_formula_unit": 3.0, "dimensions_of_bonding": 2, "is_polar": false, "nearest_neighbours_Å": {"Co–F": 2.02, "Br–Br": 2.99}, "neighbours": {"Co": "6 F (4 at 2.02 and 2 at 2.07 Å) [CoF₆ octahedron, angles 79 to 101°]", "Br": "2 Br at 2.99 Å (180° apart)", "F": "3 Co (2 at 2.02 and 1 at 2.07 Å)"}, "shortest_distances_of_other_pairs_Å": {"Co–Co": 2.99}, "lowest_mixture_of_other_formulas": [{"formula": "CoF2", "space_group": "P4_2/mnm", "share_of_atoms": 0.75, "formation_energy_eV_per_atom": -2.341, "structure_is_from": "the Materials Project"}, {"formula": "Br2", "share_of_atoms": 0.25}], "energy_above_that_mixture_meV_per_atom": 191}, "notes_on_the_results": {"notes": ["The crystal's relaxation began in space group R-3m with 4 atoms in the primitive cell, and didn't keep that symmetry.", "Through its 6 F, Co shares edges with 6 Co. That count leaves out Br.", "The strongest bonds, judged by their lengths, form layers and chains, and the shortest contact between those is Br–Br at 3.16 Å. That joins two of one kind of part, and not parts of different kinds.", "The magnetic order is undecided, since the lowest states are too close to rank with confidence.", "Occupations of the d shells' natural orbitals, out of 1 for each spin, with U = 2.3 eV on Co: Co, majority 1.00 × 5 and minority 1.00 × 2, 0.10, 0.09, 0.03.", "The electrons with a U may settle in several states, and this is the lowest that a search found in this cell. The orbitals with a U have less symmetry than the starting structure, and the atoms were free to follow.", "The crystal comes out as a metal with its U, which suits insulators: a U favours moments, and an order of charges or orbitals that would open a gap can be missed."]}, "run_times": {"relaxation_and_ground_state": ["The learned potential PET-OMat, first guess at the structure, which DFT may not use (4 atoms): 9 s on 4 vCPUs (AMD EPYC).", "r²SCAN+U+rVV10 single point, 23 runs: from 7 s (4 atoms, 128 k-points, spin-polarised) to 24 s (16 atoms, 40 k-points, spin-polarised, light settings) on 4 vCPUs (Intel Xeon), summing to 5.4 min.", "r²SCAN+U+rVV10 single point, 15 runs (spin-polarised): from 7 s (8 atoms, 256 k-points, light settings) to 50 s (16 atoms, 400 k-points, light settings) on 16 vCPUs (Intel Xeon), summing to 4.4 min.", "r²SCAN+U+rVV10 search for the lowest filling of the orbitals, 3 runs (spin-polarised, light settings): from 21 s (4 atoms, 36 k-points) to 3.4 min (16 atoms, 15 k-points) on 4 vCPUs (Intel Xeon), summing to 5.9 min.", "r²SCAN+U+rVV10 relaxation, 14 runs (spin-polarised): from 11 s (4 atoms, 432 k-points, 7 steps) to 10 min (16 atoms, 1,568 k-points, 19 steps) on 16 vCPUs (Intel Xeon), summing to 24 min.", "r²SCAN+U+rVV10 single point with band energies (4 atoms, 3,240 k-points, bands at 869 k-points, spin-polarised): 39 s on 16 vCPUs (Intel Xeon).", "Together these used 8.5 vCPU-hours."]}}